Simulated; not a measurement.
{"material": "amorphous P₀.₅Sc₀.₅O₁.₂₂N₀.₅₂ on 4H-SiC", "family": "amorphous insulators on GaN and silicon carbide", "design": {"channel": "4H-SiC", "host": "P", "guest": "Sc", "share": 0.5, "nitrogen": 0.3}, "what": "band alignment of amorphous P₀.₅Sc₀.₅O₁.₂₂N₀.₅₂ on 4H-SiC(0001)", "method": "The line-up is the mean of 10 stacks in r²SCAN, and the insulator's edges are the median of 6 vibrating cells in dielectric-dependent PBE0. All were quenched with the learned potential PET-MAD. The channel's edges are HSE06's, with spin–orbit coupling. The code is our DFT code, but for the channel's lattice and spin–orbit shift and the permittivity, which are VASP's. The interfaces are abrupt, with no interlayer. A stack has a gap if r²SCAN gives it over 0.3 eV at its one k-point. The others are averaged in, and the barriers are unsound if they are the majority. The optical permittivity is from r²SCAN in VASP.", "check_against_measurements": {"summary": "Barriers for holes were compared with 18 photoemission values from three groups, mostly of simple oxides on GaN. A change of insulator within one group's values was 0.63 eV off, against 1.03 eV for predicting no change, but among the metal oxides alone it was hardly better than predicting no change. Barriers for electrons failed the same check (1.6 eV off, no better than no change), and oxynitrides, the interface's own dipole and the other properties are unchecked.", "properties": {"barrier for holes": {"bar": "missed, with an error in a change of 0.63 eV, where 0.5 was allowed and predicting no change gives 1.03", "least_change_taken_as_resolved": "0.65 eV"}}, "failed": {"barrier for electrons": "an error in a change of 1.63 eV, against a bar of 0.50 and 1.60 for predicting no change"}}, "caveats": ["The hybrid's gaps of these glasses can miss those of real films by about 2 eV either way. Silica's is 9.9 eV against a measured 8.9 (Afanas'ev and Stesmans, 2000), and MgO's barriers on GaN are 2.3 eV for holes and 0.1 for electrons, against a measured 1.2 and 2.8 (Supardan and colleagues, 2019)."], "caution": "Some of these results are doubtful; see the notes after them.", "percent_of_stacks_with_a_gap": 70.0, "channel_gap_ev": 3.137, "values": {"electron_barrier_ev": 1.817, "hole_barrier_ev": 1.007, "insulator_gap_ev": 5.961, "density_g_cm3": 2.894, "optical_permittivity": 3.411}, "standard_errors_of_sampling": {"electron_barrier_ev": 0.144, "hole_barrier_ev": 0.145, "insulator_gap_ev": 0.167, "density_g_cm3": 0.025, "optical_permittivity": 0.046}, "definitions": "The barrier for holes is the channel's valence edge less the insulator's, and that for electrons is the insulator's conduction edge less the channel's. By our own rule, the glass's valence edge passes over one filled level for every 20 anions, which in oxides usually puts it 0.2 to 0.7 eV under the highest, and with nitrogen can put it further. Its conduction edge passes over up to as many empty levels that are spread over fewer than ten atoms.", "notes_on_the_results": {"known_limit": "Against 12 measured cases on GaN and SiC, ten of this method's conduction edges were within about 0.8 eV, as often high as low. MgO's was about 3 eV too low, and that of an oxide of Al and Ti 1.5 eV too high. So a change in the barrier for electrons between insulators was no better than predicting none. "}, "run_times": ["r²SCAN and HSE06 on the channel's crystal in our DFT code (8 atoms): 8 s on 16 vCPUs (Intel Xeon).", "melt, quench and vibrations of the glass with PET-MAD, 6 runs (115 atoms): 2,564 to 2,860 s each on 4 vCPUs (AMD EPYC).", "r²SCAN relaxation of the glass in our DFT code, 6 runs (115 atoms): 207 to 854 s each on 16 vCPUs (AMD EPYC, Intel Xeon).", "levels of the glass in our DFT code, once with HSE06 and twice with dielectric-dependent PBE0, 6 runs (115 atoms): 261 to 494 s each on 16 vCPUs (AMD EPYC).", "melt and quench of the insulator on the channel with PET-MAD, 10 runs (288 atoms): 838 to 5,578 s each on 16 vCPUs (AMD EPYC, Intel Xeon).", "r²SCAN relaxation of the stack in our DFT code, 10 runs (384 atoms): 232 to 477 s each on 16 vCPUs (AMD EPYC, Intel Xeon)."]}